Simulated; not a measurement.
{"formula": "BaAl4S7", "space_group": "Pmn2_1", "property": "point defect", "of": {"defect": "interstitial Ba"}, "method": {"name": "r²SCAN supercell at one k-point, searched from several starting structures in PBEsol, corrected for its size, and set against HSE06's band edges", "program": "VASP 6.6.1, with our DFT code for the band edges and the permittivity, and pydefect 0.10.1 for the correction", "known_error": "This sort of defect wasn't checked systematically, but donors' levels deeper than 0.1 eV were 0.4 eV from measured ones on average, and anion vacancies' 0.6 eV; formation energies were 0.5 eV off for Schottky and Frenkel pairs, nearly all in halides, and a like calculation of neutral oxygen vacancies was 0.8 eV off."}, "notes": ["Charges from +2 to −4 were calculated, in a supercell of 96 atoms whose images lie 12.5 Å apart. There, at one mean-value k-point, away from Γ, VASP relaxed 17 defect structures with PBEsol, and then, with r²SCAN, the best at each charge that the defect held. A relaxation stops, often at its first step in the second functional, once it is predicted to gain under 4 meV more in the first or 8 meV in the second, and that gain is counted. One that runs out of steps may have up to 50 meV left. The size correction (after Kumagai and Oba) uses a static permittivity of 11.4 to 14.5 by axis.", "The remaining notes are on the crystal's structure and ground state.", "The gap in r²SCAN is typically 20 to 30% too narrow, by our tests."], "caution": "Some of these results are doubtful; see the notes after them.", "structure": {"cell": {"a": 14.908, "b": 6.253, "c": 5.924}, "sites": [["Ba", "2a", 0, 0.1566, 0], ["Al", "4b", 0.1194, 0.6711, 0.4009], ["Al", "4b", 0.2479, 0.1848, 0.4179], ["S", "2a", 0, 0.856, 0.5152], ["S", "4b", 0.1168, 0.3283, 0.5058], ["S", "4b", 0.1193, 0.6939, 0.0232], ["S", "4b", 0.2511, 0.1672, 0.0286]], "relaxed_in": "r²SCAN", "starting_structure": "a measured one from the Crystallography Open Database"}, "values": {"host_band_gap_eV": 4.15, "stable_charges": [2, 1, 0], "further_charges_may_be_stable": true, "transition_levels": [{"charges": "+2/+1", "above_valence_band_eV": 3.22, "below_conduction_band_eV": 0.93}, {"charges": "+1/0", "above_valence_band_eV": 3.58, "below_conduction_band_eV": 0.57}], "formation_energy_with_fermi_level_at_valence_band_top_eV": {"+2": -0.58, "+1": 2.64, "0": 6.22}, "formation_energy_with_fermi_level_in_mid_gap_eV": 3.57, "growth_for_these_energies": {"favours_the_defect": "most", "chemical_potentials_from_elements_at_0_K_eV": {"Ba": -3.85}, "in_equilibrium_with": ["elemental Al", "solid BaAl₂S₄ (structure by analogy)"]}, "opposite_growth": {"chemical_potentials_from_elements_at_0_K_eV": {"Ba": -5.94}, "in_equilibrium_with": ["elemental S", "solid Al₂S₃ from the Materials Project"], "adds_to_formation_energy_eV": 2.09}, "unpaired_electrons": {"+2": 0, "+1": 1, "0": null}, "capture_of_a_carrier": {"charge_before": 1, "captures": "hole", "zero_phonon_line_eV": 3.22, "relaxation_energy_eV": 0.3, "mean_phonon_energy_meV": 38, "huang_rhys_factor": 7.9, "classical_barrier_to_nonradiative_capture_eV": 7.16, "emission_peak_if_radiative_eV": 2.92, "emission_width_at_300_K_eV": 0.32}}, "ground_state": {"method": "r²SCAN", "program": "our DFT code", "energy_above_hull_meV_per_atom": 0, "magnetic_order": "none"}, "notes_on_the_results": {"notes": ["Aligned by the mean electrostatic potential, HSE06's valence-band top lies 0.46 eV below r²SCAN's, and its conduction-band bottom 0.11 eV above r²SCAN's, whose gap is 3.58 eV with the supercell's settings. Unless it is said below, a deep level stays put while those edges move, so its depth changes by that edge's shift.", "At a charge of +2, it has 5 S at 2.86 to 3.16 Å and 1 Ba at 3.25 Å, and one Ba atom has moved 1.1 Å away from it. At a charge of +1, with one unpaired electron and 84% of the atoms' spin on two Ba, it has 5 S at 2.88 to 3.21 Å and 1 Ba at 3.12 Å, and one Ba atom has moved 1.1 Å away from it. At a charge of 0, it has 5 S at 2.91 to 3.16 Å and 1 Ba at 3.24 Å, and one Ba atom has moved 1.4 Å away from it. At a charge of −1, with one unpaired electron and 64% of the atoms' spin on one Ba, one Al and one S, it has 6 S at 2.88 to 3.46 Å and 1 Ba at 3.34 Å, and one Ba atom has moved 1.3 Å away from it. At a charge of −3, with one unpaired electron and 69% of the atoms' spin on two Ba, it has 6 S at 3.00 to 3.12 Å, 1 Ba at 3.17 Å and 2 Al at 3.55 to 3.60 Å, and one S atom has moved 1.8 Å towards it.", "At a charge of −2 it or the atoms near it can rearrange, but the best such structure that was found misses being stable by 0.02 eV where it comes nearest: it has 5 S at 2.99 to 3.24 Å, 3 Al at 3.13 to 3.30 Å and 1 Ba at 3.41 Å, and one S atom has moved 2.0 Å off its site.", "From its element at 0 K, whatever else that would form, it costs 3.85 eV less.", "At a charge of +1 the defect can capture a hole from the valence-band top, which frees 3.22 eV. The atoms then move, by 2.2 amu^½ Å in mass-weighted distance, and give 0.30 eV to phonons, so the emission peaks at 2.92 eV. Of that relaxation, 0.15 eV is the correction for the cell's size, mostly for the ions' polarisation beyond it. The motion and its forces are only those within the cell. By the forces that set off that motion, the phonons' mean energy is 38 meV, and so the Huang–Rhys factor is 7.9. That makes the band 0.25 eV wide at half its height in the cold, and 0.32 eV at 300 K. The two states' parabolas cross 7.2 eV up, which is the classical barrier to capture without light. Any error in HSE06's gap passes into these energies. Stiff modes rule the phonons' mean energy, so the Huang–Rhys factor is a lower bound. The hole is taken from its band's edge, though by this method it first traps itself in this crystal, by 0.49 eV, which would lower the zero-phonon line by as much. In our tests in GaN, this method's emission peaks were 0.15 to 0.9 eV too low.", "The spin isn't settled, since with two unpaired electrons the charge of 0 lies only about 0.09 eV higher than with none. At a charge of −1 or −3 the defect has more electrons than its kind usually holds. The extra electrons may be trapped on the host's atoms beside it, and no run shows whether they would be lower if trapped far away.", "A charge more negative than 0 would be unusual for this defect, and isn't counted. Whether a charge more negative than 0 is stable isn't known, since that turns on an energy that this method can't give.", "These numbers aren't settled, and are only for information. With the Fermi level at the valence-band top, the formation energy came out at 9.90 eV at a charge of −1, 13.66 eV at −2, 17.38 eV at −3 and 21.77 eV at −4. Counted from the valence-band top, the runs put the level (0/−1) at 3.69 eV and the level (−1/−3) at 3.73 eV.", "With the Fermi level less than 0.29 eV above the valence-band top its energy is below zero, so it would form until it had pushed the Fermi level back.", "Each charge's spin was chosen at a k-point that splits degenerate levels, and in PBEsol unless another came close there, so a higher one may be the true one. Only its likeliest places were calculated, so a lower one may have been missed. Only the nearest neighbours are listed, so longer bonds may be left out. HSE06 often makes so wide a gap too narrow, by a few tenths of an eV or, in the widest, by over 2 eV, so levels may lie further from one edge or both than is given, and one just inside the true gap may be missed. The edges' error also passes into the formation energies of charged states, and of those with a shallow or localised carrier."]}, "run_times": {"this_property": ["Our DFT code, r²SCAN single point (24 atoms, 18 k-points): 18 s on 4 vCPUs (AMD EPYC).", "Our DFT code, HSE06 single point with band energies (24 atoms, 12 k-points, bands at 3 k-points): 92 s on 16 vCPUs (AMD EPYC).", "Our DFT code, r²SCAN single point with band energies (24 atoms, 36 k-points, bands at 4 k-points): 26 s on 4 vCPUs (AMD EPYC).", "Our DFT code, r²SCAN DFPT Γ-point phonons, permittivity and Born charges with their ground state (24 atoms, 18 k-points, further k-points of its own for the field's response): 72 s on 16 vCPUs (AMD EPYC).", "Our DFT code, r²SCAN DFPT Γ-point phonons with their ground state (24 atoms, 72 k-points): 2.1 min on 16 vCPUs (AMD EPYC).", "pydefect, finite-size charge corrections, 21 runs: 2 to 3 s each on 4 vCPUs, summing to 57 s.", "Its runs, timed or not, include those on the perfect crystal, and any on an element, but not those behind its hull of competing phases."]}}